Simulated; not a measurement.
{"formula": "FePt5Ag2", "space_group": "I4/mmm", "property": "band gap", "method": {"name": "HSE06, without phonons or spin–orbit coupling", "program": "dft", "known_error": "In our tests HSE06 closed several narrow gaps, of up to 0.3 eV, and an optical one of 0.75 eV. A zero can also be false where the real crystal has a lower symmetry."}, "notes": ["The remaining notes are on the crystal's structure and ground state.", "r²SCAN puts the magnetic metals Cr, Fe and Co too low in energy beside many of their compounds, so one that has been made can seem unstable, most of all where that element is among its competing phases.", "r²SCAN can give a metal moments that are too large, or that the real one lacks, and can choose the wrong order."], "structure": {"cell": {"a": 3.953, "c": 15.793}, "sites": [["Fe", "2a", 0, 0, 0], ["Pt", "2b", 0, 0, 0.5], ["Pt", "8g", 0, 0.5, 0.1169], ["Ag", "4e", 0, 0, 0.2505]], "relaxed_in": "r²SCAN", "starting_structure": "a calculated one from the Alexandria database"}, "values": {"band_gap_eV": 0.0}, "ground_state": {"method": "r²SCAN", "program": "dft", "energy_above_hull_meV_per_atom": 41, "band_gap_eV": 0.0, "band_gap_with_spin_orbit_eV": 0.0, "magnetic_order": "ferromagnetic"}, "notes_on_the_results": {"notes": ["Neither spin has a gap at the Fermi level in HSE06."]}, "run_times": {"this_property": ["HSE06 single point with band energies (8 atoms, 147 k-points, bands at 11 k-points, spin-polarised): 49 s on 16 vCPUs (AMD EPYC).", "HSE06 single point (8 atoms, 147 k-points, spin-polarised): 39 s on 16 vCPUs (AMD EPYC).", "Together these used 23 vCPU-minutes."]}}